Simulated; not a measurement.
{"formula": "NiIr2F8", "space_group": "C2/m", "property": "Mössbauer parameters", "of": {"nucleus": "193Ir"}, "method": {"name": "r²SCAN", "program": "dft", "known_error": "These runs use the DFT code's usual PAW data, as the ground state did."}, "notes": ["The hyperfine field rests on the calculated magnetic order, leaves out its orbital and dipolar parts, which can be as large, and isn't given as a value. It has hardly been tested at this nucleus, and may be several times off.", "Spin–orbit coupling is left out, which can move the gradients at and beside Ir. In our tests it moved some heavy elements' by next to nothing, and Bi's in Bi₂Se₃ by over half.", "The gradients are those of the magnetic state, whose order, uneven filling of the orbitals or slight distortion can give a site a gradient or an asymmetry that the structure's symmetry forbids.", "The gradient at Ir depends on how its open d shell is filled, which spin–orbit coupling, left out here, can change. In our tests on four salts of Fe with nearly degenerate d orbitals, the splittings were mostly 1.6 to 3 times too large.", "The remaining notes are on the crystal's structure and ground state.", "The magnetic orders were compared without spin–orbit coupling, which is strong on Ir, and can change which is lowest.", "r²SCAN+U can choose the wrong magnetic order, or give one to a crystal that really has none."], "caution": "The crystal's structure or ground state is in some doubt; see the notes after the results.", "values": {"sites": {"Ir": {"isomer_shift_mm_per_s": -1.54, "quadrupole_splitting_mm_per_s": -4.24, "Vzz_1e21_V_per_m2": -25.2, "asymmetry": 0.75, "Vzz_axis": "along b (towards a neighbouring F)", "contact_hyperfine_field_T": null}}}, "structure": {"cell": {"a": 9.468, "b": 7.189, "c": 3.975, "beta": 107.47}, "sites": [["Ni", "2a", 0, 0, 0], ["Ir", "4i", 0.3698, 0, 0.868], ["F", "4i", 0.137, 0, 0.6948], ["F", "4i", 0.3573, 0, 0.3629], ["F", "8j", 0.1377, 0.2296, 0.1687]], "relaxed_in": "r²SCAN+U (U = 2.4 eV on Ni)", "starting_structure": "a calculated one from the Alexandria database"}, "ground_state": {"method": "r²SCAN+U", "program": "dft", "energy_above_hull_meV_per_atom": 181, "magnetic_order": "antiferromagnetic"}, "notes_on_the_results": {"notes": ["The parameters are for atoms at rest. Velocities are for the γ ray of 73 keV. They are calculated without the U, on the structure and in the magnetic order that r²SCAN+U gave. The splitting has the sign of eQVzz, for the ground level's tabulated quadrupole moment Q of +751 mb (Stone, IAEA, INDC(NDS)-0833, 2021).", "At Ir the calculation gives a contact hyperfine field of size 26.9 T.", "By Löwdin's projections in the DFT code, Ir's d orbitals hold 6.94 electrons, and dxy + dx²−y² − (dxz + dyz)/2 − dz² is −0.02, with z along the axis of Vzz. These counts move charge from anions to cations, so they compare only between sites with like neighbours, and to about 0.03 electron. A positive imbalance makes Vzz more positive, but uneven p orbitals, which aren't counted, often outweigh it.", "The isomer shift is against Ir metal, from the density at the nucleus by a straight line that is fitted to the measured shifts of 7 sites. So few sites make the known error itself unsure, and five of them are complex ions, which we calculated in salts of our own choice.", "The remaining notes are on the crystal's structure and ground state.", "Against the structure on which the magnetic orders were first compared, the lowest one's relaxation shifts atoms by up to 0.04 Å.", "The electrons with a U may settle in several states, and this is the lowest that a search found in this cell.", "The crystal has moments on Ir, which has no U, and in our tests on such compounds the gap in r²SCAN+U was typically a third of HSE06's.", "We don't give the band gap with spin–orbit coupling, which is in doubt."]}, "run_times": {"this_property": ["r²SCAN single point with electric field gradients (22 atoms, 160 k-points, spin-polarised): 66 s on 4 vCPUs (Intel Xeon).", "r²SCAN single point (22 atoms, 45 k-points, spin-polarised): 48 s on 4 vCPUs (AMD EPYC).", "r²SCAN single point, 2 runs (22 atoms, 160 k-points, spin-polarised): 44 to 61 s each on 16 vCPUs (AMD EPYC).", "Together these used 36 vCPU-minutes."]}}